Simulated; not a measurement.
{"formula": "TiPd5In2", "space_group": "I4/mmm", "property": "relaxed structure and formation energy", "method": {"name": "r²SCAN", "program": "dft", "known_error": "On alloys and other crystals with few anions or none in our tests, it missed measured formation enthalpies by 0.05 eV per atom and volumes by 1.5% on average. Its competing phases and elements may have used any of our builds. Put on one zero, their energies agreed within 0.13 meV per atom in nine of ten, but about one magnetic run in fifty ended in another state."}, "notes": ["A learned potential took the relaxation's first steps, and DFT finished it. No distortion of lower symmetry was looked for, except any that an order of spins or orbitals brings, so the crystal may be unstable against one.", "The hull is built from a list of measured and predicted phases of these elements, in the same method. Most of those were relaxed by a learned potential and then loosely by DFT, which in a few left the potential's cell as it was.", "In our tests the cohesive energies of 22 transition metals missed by 0.4 eV per atom on average, and a compound carries its elements' errors in proportion.", "The states at the Fermi level are averaged over about 0.1 eV.", "A label such as Pd1 counts that element's sites, in the structure's order.", "The formation energy is relative to ω-Ti (lower in r²SCAN than its usual form), fcc Pd (ferromagnetic in r²SCAN, unlike the real metal; the moments lower that metal by about 10 meV per Pd atom) and tetragonal In.", "Our list of phases has no other structure of this formula, so none was compared."], "structure": {"cell": {"a": 4.12, "c": 15.151}, "sites": [["Ti", "2a", 0, 0, 0], ["Pd", "2b", 0, 0, 0.5], ["Pd", "8g", 0, 0.5, 0.1198], ["In", "4e", 0, 0, 0.2555]], "relaxed_in": "r²SCAN", "before_relaxation": {"source": "a calculated one from the Alexandria database", "space_group": "I4/mmm", "cell": {"a": 4.157, "c": 15.292}, "sites": [["Ti", "2a", 0, 0, 0], ["Pd", "2b", 0, 0, 0.5], ["Pd", "8g", 0, 0.5, 0.1197], ["In", "4e", 0, 0, 0.2554]]}}, "values": {"formation_energy_eV_per_atom": -0.56, "energy_above_hull_meV_per_atom": 56, "cohesive_energy_eV_per_atom": 4.31, "band_gap_eV": 0.0, "states_at_fermi_level_per_eV_per_atom": 0.26, "unenhanced_sommerfeld_coefficient_mJ_per_K2_per_mol_of_atoms": 0.61, "density_g_per_cm3": 10.46, "volume_Å3_per_atom": 16.07, "magnetic_order": "none", "dimensions_of_bonding": 3, "is_polar": false, "nearest_neighbours_Å": {"Pd–Pd": 2.75, "Ti–Pd": 2.75, "Pd–In": 2.79}, "neighbours": {"Ti": "12 Pd (8 at 2.75 and 4 at 2.91 Å) [cuboctahedron]", "Pd1": "8 Pd at 2.75 Å and 4 Ti at 2.91 Å [cuboctahedron]", "Pd2": "2 Ti at 2.75 Å, 6 Pd (2 at 2.75 and 4 at 2.91 Å) and 4 In (2 at 2.79 and 2 at 2.91 Å) [cuboctahedron]", "In": "8 Pd (4 at 2.79 and 4 at 2.91 Å) and 4 In at 2.92 Å [cuboctahedron]"}, "shortest_distances_of_other_pairs_Å": {"Ti–In": 3.87}, "lowest_mixture_of_other_formulas": [{"formula": "Pd13In9", "space_group": "P-3m1", "share_of_atoms": 0.5, "formation_energy_eV_per_atom": -0.588, "structure_is_by_analogy": true}, {"formula": "TiPd3", "space_group": "P6_3/mmc", "share_of_atoms": 0.318, "formation_energy_eV_per_atom": -0.658, "structure_is_from": "the Materials Project"}, {"formula": "Pd2TiIn", "space_group": "Fm-3m", "share_of_atoms": 0.182, "formation_energy_eV_per_atom": -0.619, "structure_is_from": "the Materials Project"}], "energy_above_that_mixture_meV_per_atom": 56}, "notes_on_the_results": {"notes": ["No lower state came from starting with parallel or opposed spins.", "Its electrons could fill whole bands, but these overlap the next by at least 1.34 eV."]}, "run_times": {"relaxation_and_ground_state": ["The learned potential PET-MAD, first guess at the structure, which DFT may not use (8 atoms): 12 s on 4 vCPUs (AMD EPYC).", "r²SCAN single point, 8 runs: from 5 s (8 atoms, 243 k-points, light settings) to 22 s (16 atoms, 144 k-points, spin-polarised, light settings) on 4 vCPUs (AMD EPYC), summing to 90 s.", "r²SCAN single point, 2 runs (16 atoms, 144 k-points, spin-polarised, light settings): 12 to 15 s each on 16 vCPUs (AMD EPYC).", "r²SCAN relaxation (8 atoms, 400 k-points, 5 steps): 17 s on 4 vCPUs (AMD EPYC).", "r²SCAN single point with band energies (8 atoms, 400 k-points, bands at 172 k-points): 20 s on 4 vCPUs (AMD EPYC).", "Together these used 16 vCPU-minutes."]}}